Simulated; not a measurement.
{"formula": "ZrGeO4", "space_group": "I4_1/a", "property": "a calculation that gave no result", "of": "relaxed structure and ground state", "method": {"name": "AM05", "program": "VASP 6.6.1", "in_general": "The crystal is relaxed with density functional theory in VASP, a plane-wave PAW code, using AM05, a GGA functional, with spin. DFT starts from a learned potential's guess (PET-MAD or PET-OMat) where that lies near the starting structure, and from the starting structure too where the guess goes far. A few collinear magnetic orders are tried wherever a moment survives, and the relaxation keeps the starting symmetry unless such an order lowers it. All this is at 0 K, for perfectly ordered crystals, without zero-point energy, spin–orbit coupling, a Hubbard U or long-range dispersion forces. VASP gives the energies, forces and stresses, and our own optimiser moves the atoms and the cell, with the stress corrected for the finite cutoff."}, "notes": ["Its times may leave out other runs that it had begun."], "structure": {"relaxed_in": null, "starting_structure": "a measured one from the Crystallography Open Database", "before_relaxation": {"space_group": "I4_1/a", "origin_choice": 2, "cell": {"a": 4.866, "c": 10.55}, "sites": [["Zr", "4a", 0, 0.25, 0.125], ["Ge", "4b", 0, 0.25, 0.625], ["O", "16f", 0.1726, 0.0164, 0.2928]]}}, "notes_on_the_results": {"notes": ["The electrons did not reach self-consistency."]}, "run_times": {"this_calculation": ["VASP, AM05 single point, with its SCF unconverged, 2 runs (12 atoms, 36 k-points, spin-polarised, light settings): 6.0 to 8.8 min each on 16 vCPUs (AMD EPYC).", "VASP, check of an input that wasn't run, unfinished: 2 s on 16 vCPUs (Intel Xeon).", "Together these used 4.0 vCPU-hours."]}}